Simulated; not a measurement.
{"formula": "Sr2CoSbO6", "space_group": "I4/mmm", "property": "refractive index and optical absorption", "method": {"name": "r²SCAN+U by independent particles, moved to HSE06's gap, without excitons, local fields, phonons or spin–orbit coupling", "program": "dft", "known_error": "We have no test on magnets, and in our tests on 54 other crystals with direct gaps over 1.2 eV, it missed the refractive index measured below the gap by 3% on average."}, "notes": ["In a magnet one shift for all transitions is crude, and those within an ion's own shell, which colour many such crystals, are missing. If p, d or f levels of Sb form a band edge, spin–orbit coupling mixes them, which can brighten a weak or forbidden transition, though not one that parity forbids.", "The onsets share the error of HSE06's gap. In our tests on 44 magnetic insulators of 3d metals, HSE06 missed the measured gap, mostly an edge of absorption, by 0.7 eV on average, and was usually too wide.", "The remaining notes are on the crystal's structure and ground state.", "In our tests on oxides, the gap in r²SCAN with a U missed measured ones by 0.5 eV on average, and was about as often too wide as too narrow.", "r²SCAN+U can choose the wrong magnetic order, or give one to a crystal that really has none.", "With a U, an order of the d orbitals can distort a crystal far more than it really does."], "caution": "The crystal's structure or ground state is in some doubt; see the notes after the results.", "values": {"refractive_index_at_long_wavelengths": 2.09, "electronic_permittivity": 4.37, "refractive_index_at_589_nm": 2.2, "refractive_index_at_589_nm_by_polarisation": {"across c": 2.1, "along c": 2.38}, "birefringence_at_long_wavelengths": 0.2, "birefringence_at_589_nm": 0.277, "abbe_number": 11, "onset_of_direct_absorption_at_1_per_μm_eV": 3.09, "onset_above_band_gap_eV": 0.31, "onset_of_direct_absorption_at_10_per_μm_eV": 3.46, "direct_absorption_at_589_nm_per_μm": 0, "efficiency_of_an_ideal_solar_cell_0.5_μm_thick_by_direct_absorption_percent": 3.7}, "structure": {"cell": {"a": 5.66, "c": 7.743}, "sites": [["Sr", "4d", 0, 0.5, 0.25], ["Co", "2a", 0, 0, 0], ["Sb", "2b", 0, 0, 0.5], ["O", "4e", 0, 0, 0.2435], ["O", "8h", 0.2551, 0.2551, 0]], "relaxed_in": "r²SCAN+U (U = 2.3 eV on Co)", "starting_structure": "a calculated one from the Open Quantum Materials Database"}, "ground_state": {"method": "r²SCAN+U", "program": "dft", "energy_above_hull_meV_per_atom": 12, "magnetic_order": "antiferromagnetic", "kind_of_order_is_decided_in_this_method": false}, "notes_on_the_results": {"notes": ["Every transition is moved up by 1.23 eV, which makes the least direct gap 2.92 eV, as in HSE06. The band gap in HSE06 is 2.79 eV, and without phonons nothing is absorbed between the two.", "The transition across r²SCAN+U's least direct gap is weak: its Kane energy 2|p|²/m is 0.03 eV, as a mean over polarisations (0.04 across c and 0.00 along c). That is summed over the 3 transitions within about 0.03 eV of the lowest. The first transition at that point whose mean Kane energy is 1 eV or more lies 1.02 eV higher.", "The polarisations' onsets lie close together: their spread, from where one reaches 1 per μm to where all do, is 0.03 eV.", "Up to 10 eV, the mean ε₂, smoothed by 0.1 eV, has peaks of 3.5 at 3.6 eV, 4.3 at 4.1 eV, 2.0 at 5.5 eV and 1.9 at 7.4 eV.", "Sunlight (AM1.5G) offers 3.2 mA/cm² above the band gap of 2.79 eV, of which a film 500 nm thick on a mirror, with no reflection at its front, absorbs 1.6 by direct transitions. With only the radiative loss of a perfect absorber with that gap, a film's efficiency would be 3.7%.", "The remaining notes are on the crystal's structure and ground state.", "The crystal's relaxation began in space group Fm-3m with 10 atoms in the primitive cell, and didn't keep that symmetry.", "Another structure of this formula, one from the Materials Project in space group C2/m, lies 7 meV per atom below the crystal."]}, "run_times": {"this_property": ["HSE06 single point with band energies (20 atoms, 32 k-points, bands at 2 k-points, spin-polarised): 38 s on 16 vCPUs (AMD EPYC).", "r²SCAN+U single point with independent-particle optics (20 atoms, 150 k-points, 75-point k-mesh for the optics, 174 bands, k·p interpolation between the k-points, spin-polarised): 46 s on 16 vCPUs (AMD EPYC).", "r²SCAN+U single point with independent-particle optics (20 atoms, 150 k-points, 1 k-point for the optics, 58 empty bands, spin-polarised): 27 s on 16 vCPUs (AMD EPYC).", "Together these used 30 vCPU-minutes."]}}